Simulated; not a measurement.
{"formula": "SrTeS2", "space_group": "C2/c", "property": "spin–orbit splittings at the band edges", "method": {"name": "r²SCAN with spin–orbit coupling", "program": "dft", "known_error": "In our tests on 11 semiconductors with no atom heavier than tellurium, r²SCAN's split-off energies were typically 5% under the measured ones (in Carrier and Wei, arXiv:cond-mat/0403409), while its gaps are usually too narrow, and its spin splittings have had only one test against measurement (Sakano et al., arXiv:1205.3005)."}, "notes": ["The bands, and so the gap, were made self-consistent with spin–orbit coupling, with no atom moved.", "The crystal has an inversion, which with time reversal keeps every level twofold, so no band's spins are split.", "Coordinates of k are in the reciprocal axes of the conventional cell.", "The remaining notes are on the crystal's structure and ground state.", "Without spin–orbit coupling, a narrow gap in r²SCAN+rVV10 of a compound of Sb, Te, Hg or Tl can be too wide as well as too narrow."], "values": {"r²SCAN_gap_without_the_coupling_eV": 0.91, "r²SCAN_gap_with_the_coupling_eV": 0.93, "valence_top_at": "near k = (0.43, 0.51, −0.32)", "conduction_bottom_at": "near k = (0, 1, 0.08)", "valence_spin_splitting_meV": 0, "valence_spin_splitting_coefficient_α_eV_Å": 0, "conduction_spin_splitting_meV": 0, "conduction_spin_splitting_coefficient_α_eV_Å": 0}, "structure": {"cell": {"a": 8.267, "b": 7.835, "c": 7.735, "beta": 116.31}, "sites": [["Sr", "4e", 0, 0.1553, 0.25], ["Te", "4e", 0, 0.6555, 0.25], ["S", "8f", 0.2536, 0.0473, 0.6568]], "relaxed_in": "r²SCAN+rVV10", "starting_structure": "a calculated one from the Alexandria database"}, "ground_state": {"method": "r²SCAN+rVV10", "program": "dft", "energy_above_hull_meV_per_atom": 67, "magnetic_order": "none"}, "notes_on_the_results": {"notes": ["Without the coupling, the conduction edge at the zone-boundary point k = (0, 1, 0) has three levels within 168 meV. With it, the second pair of levels there lies 68 meV higher than the first, and the third 262 meV higher. The closest fit to one threefold level has a split-off energy of 200 meV, with the reverse of the coupling's sign in p orbitals. That doesn't count as a value, since the fit misses one of the levels by 28 meV.", "Without the coupling, the valence edge isn't a threefold level that lies clear of the other bands, so it gets no split-off energy."]}, "run_times": {"this_property": ["r²SCAN single point, 2 runs (8 atoms): 11 s (45 k-points) and 17 s (192 k-points) on 4 vCPUs (AMD EPYC).", "r²SCAN single point with band energies (8 atoms, 128 k-points, bands at 150 k-points): 14 s on 16 vCPUs (AMD EPYC).", "r²SCAN single point with band energies, 3 runs (8 atoms, 128 k-points): from 12 s (bands at 15 k-points) to 15 s (bands at 41 k-points) on 4 vCPUs (AMD EPYC), summing to 41 s.", "r²SCAN+SOC single point with band energies (8 atoms, 64 k-points, with a search for the band edges over many further k-points): 13 s on 16 vCPUs (AMD EPYC).", "Together these used 12 vCPU-minutes."]}}